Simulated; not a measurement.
{"material": "amorphous Ge₂Nb₂O₉ on monolayer WSe₂", "family": "amorphous insulators on monolayer channels", "design": {"channel": "WSe2", "host": "Ge", "guest": "Nb", "share": 0.5, "nitrogen": 0}, "what": "one periodic stack of amorphous Ge₂Nb₂O₉ and monolayer WSe₂, with two interfaces", "formula": "Nb20W12Ge20H8O94Se24", "method": "A stack is periodic, with one perfect trigonal prismatic sheet of 12 formula units between the two faces of a film of the insulator. The film was melted and quenched alone by the learned potential PET-MAD, with every mass set to 25 u, and four hydrogens on each face, which extra anions balance (two H₂O in an oxide). Restraints kept it within 21 Å, the anions apart, and each hydrogen on an anion near its face. That potential, with D3's dispersion, laid the sheet on the film and set the stack's height. Then r²SCAN+rVV10 relaxed its atoms for up to about eight steps at Γ, and r²SCAN at one other k-point lined up the sheet and the film's middle by the potentials at their atoms. The insulator's edges are medians over 6 cells of the glass alone, which PET-MAD quenched and r²SCAN relaxed. They are from PBE0 with 1/ε∞ of exact exchange, in one snapshot of PET-MAD's zero-point and 300 K vibrations. The sheet is cut from the 2H crystal, as r²SCAN+rVV10 relaxes that. Its edges are the free sheet's in HSE06, each moved as spin–orbit coupling moves r²SCAN's. The code is our DFT code, but for the crystal, the spin–orbit shifts and the glass's ε∞, which are VASP's.", "check_against_measurements": {"summary": "This method failed its check, against 20 barriers for holes by photoemission on MoS₂ and WS₂ of one or more layers. A change of insulator was 1.31 eV off (root mean square), where 0.5 was allowed and predicting no change gives 1.28. The values were 1.0 eV off, and the worst, one each of TiO₂ and ZnO, 2.5 eV. Three changes of channel on silica were 0.95 eV off, against 0.57. Six conduction edges by internal photoemission were from 0.4 eV too low to 1.4 eV too high. These figures are from before hydrogen was tethered to the anions in the melt. The channel's gap, which the barrier for electrons subtracts, is unchecked, as are the density, the permittivity and the bonds.", "properties": {}}, "caveats": ["The barriers rest on the dipoles of the film's faces, which the potential and the assumed amount of hydrogen set, and the standard errors leave that out. The potential feels no long-range field, and nothing keeps a film unpolarised. So a stack's barriers are for the film's middle, between faces whose own can differ by 2 eV. An insulator that is grown on a sheet may meet it quite differently, and its screening of the sheet's gap isn't included.", "A stack has a gap if r²SCAN gives it over 0.3 eV at its one k-point. The others are averaged in, and the mean is unsound if they are the majority.", "By our own rule, a cell is partly crystallised if its cations' strongest Bragg peak is over half a perfect crystal's. Glassy ones have 0.15 to 0.4 of it, and some lie between.", "The hybrid's gaps of these glasses can miss those of real films by about 2 eV either way. Silica's is 9.9 eV against a measured 8.9 (Afanas'ev and Stesmans, 2000).", "The quick quench leaves defects in some films, such as molecules of water, or silicon with under four anions."], "this_stack": {"electron_barrier_ev": -0.198, "hole_barrier_ev": 4.664, "r2scan_gap_at_one_k_point_ev": 1.129}, "mean_of_all_stacks": {"electron_barrier_ev": -0.117, "hole_barrier_ev": 4.583, "percent_with_a_gap": 100.0}, "partly_crystallised": false, "strongest_bragg_peak_of_the_cations": 0.26, "closest_pair_across_without_hydrogen": {"atoms": "Se–O", "angstrom": 3.07}, "hydrogens_on_no_anion": 0, "oxygens_with_two_or_more_hydrogens": 0, "quench_ps": 15.3, "structure_from_learned_potential": {"lattice_angstrom": [[11.424, 0.0, 0.0], [-5.712, 9.894, 0.0], [0.0, 0.0, 28.089]], "sites_fractional": [["W", 0.1931, 0.6699, 0.0681], ["Se", 0.8597, 0.3363, 0.009], ["Se", 0.8596, 0.3363, 0.1272], ["W", 0.3599, 0.0032, 0.0682], ["Se", 0.0264, 0.6698, 0.009], ["Se", 0.0264, 0.6698, 0.1274], ["W", 0.1932, 0.1695, 0.0681], ["Se", 0.8602, 0.8368, 0.0098], ["Se", 0.8598, 0.8376, 0.1268], ["W", 0.3605, 0.5041, 0.068], ["Se", 0.0273, 0.1705, 0.0089], ["Se", 0.0264, 0.1698, 0.1272], ["W", 0.5261, 0.8367, 0.0681], ["Se", 0.1934, 0.5029, 0.0089], ["Se", 0.1932, 0.5032, 0.1271], ["W", 0.5284, 0.3366, 0.0682], ["Se", 0.1933, 0.0033, 0.009], ["Se", 0.193, 0.0036, 0.1275], ["W", 0.6923, 0.6695, 0.0683], ["Se", 0.3615, 0.3367, 0.0097], ["Se", 0.3616, 0.3368, 0.1263], ["W", 0.8597, 0.0045, 0.0681], ["Se", 0.5267, 0.6701, 0.0087], ["Se", 0.5263, 0.6703, 0.1275], ["W", 0.6922, 0.1694, 0.0681], ["Se", 0.3597, 0.8364, 0.0088], ["Se", 0.3592, 0.8362, 0.1275], ["W", 0.8596, 0.5033, 0.0682], ["Se", 0.5261, 0.1695, 0.0087], ["Se", 0.5264, 0.1694, 0.1278], ["W", 0.0275, 0.8368, 0.0684], ["Se", 0.6936, 0.5038, 0.0089], ["Se", 0.6937, 0.5041, 0.1275], ["W", 0.0266, 0.3365, 0.0681], ["Se", 0.6928, 0.0032, 0.0088], ["Se", 0.693, 0.0032, 0.1274], ["O", 0.0317, 0.9267, 0.2808], ["Ge", 0.7552, 0.2751, 0.5801], ["O", 0.7769, 0.5411, 0.3051], ["O", 0.2976, 0.9421, 0.6141], ["O", 0.063, 0.6688, 0.274], ["Ge", 0.1282, 0.4075, 0.7728], ["Nb", 0.3845, 0.7498, 0.4058], ["O", 0.2367, 0.7167, 0.5332], ["O", 0.6075, 0.7435, 0.5229], ["Ge", 0.5643, 0.0804, 0.3589], ["O", 0.0641, 0.9608, 0.6326], ["Nb", 0.9402, 0.5733, 0.652], ["Nb", 0.9149, 0.6698, 0.4133], ["O", 0.2356, 0.1805, 0.8289], ["O", 0.1338, 0.9902, 0.7307], ["O", 0.5697, 0.0908, 0.2971], ["O", 0.8252, 0.8575, 0.8951], ["Ge", 0.645, 0.5154, 0.3425], ["O", 0.8551, 0.4309, 0.6088], ["Ge", 0.1276, 0.0761, 0.6797], ["Ge", 0.8232, 0.2907, 0.7244], ["O", 0.4246, 0.0967, 0.8036], ["O", 0.5547, 0.911, 0.7826], ["O", 0.3397, 0.5033, 0.674], ["O", 0.5113, 0.8553, 0.4716], ["O", 0.7948, 0.0085, 0.5132], ["Nb", 0.1185, 0.6024, 0.4779], ["O", 0.0607, 0.4405, 0.5188], ["O", 0.7311, 0.9765, 0.7114], ["O", 0.1406, 0.3809, 0.8338], ["O", 0.3788, 0.2376, 0.5449], ["O", 0.5751, 0.6136, 0.3234], ["O", 0.4929, 0.9034, 0.5678], ["O", 0.9066, 0.2397, 0.4555], ["O", 0.3391, 0.3746, 0.4203], ["O", 0.1468, 0.4765, 0.2744], ["Ge", 0.1695, 0.3346, 0.273], ["O", 0.5344, 0.464, 0.6857], ["Nb", 0.3886, 0.2377, 0.4011], ["O", 0.6684, 0.2971, 0.5336], ["O", 0.2115, 0.1177, 0.3787], ["O", 0.5139, 0.3634, 0.8389], ["O", 0.259, 0.3375, 0.9142], ["O", 0.8239, 0.9877, 0.8074], ["O", 0.9953, 0.8573, 0.4171], ["O", 0.8125, 0.4459, 0.416], ["Ge", 0.3348, 0.4491, 0.4732], ["Nb", 0.4093, 0.7475, 0.5333], ["O", 0.1469, 0.9553, 0.54], ["O", 0.3133, 0.8561, 0.7494], ["O", 0.9567, 0.3993, 0.3407], ["Nb", 0.203, 0.1269, 0.513], ["O", 0.1148, 0.647, 0.682], ["O", 0.8155, 0.9403, 0.24], ["Nb", 0.9207, 0.7178, 0.2808], ["Nb", 0.9201, 0.9945, 0.298], ["O", 0.6244, 0.7121, 0.8096], ["O", 0.2734, 0.2244, 0.6639], ["Ge", 0.0018, 0.8572, 0.763], ["Nb", 0.8793, 0.3387, 0.4023], ["O", 0.4507, 0.115, 0.3863], ["O", 0.8576, 0.7062, 0.2243], ["Ge", 0.1691, 0.263, 0.8626], ["Nb", 0.5482, 0.3646, 0.5169], ["O", 0.243, 0.7561, 0.4401], ["O", 0.0344, 0.1237, 0.555], ["Nb", 0.6868, 0.8653, 0.7661], ["O", 0.0513, 0.0929, 0.465], ["Ge", 0.6748, 0.875, 0.4781], ["O", 0.1868, 0.5812, 0.7701], ["O", 0.0295, 0.7095, 0.6016], ["O", 0.7097, 0.921, 0.3258], ["Ge", 0.3527, 0.3616, 0.7046], ["O", 0.745, 0.8626, 0.426], ["Nb", 0.0983, 0.5684, 0.3189], ["Nb", 0.4715, 0.66, 0.6473], ["O", 0.618, 0.1465, 0.6118], ["O", 0.9768, 0.6425, 0.474], ["O", 0.3172, 0.5943, 0.4722], ["O", 0.229, 0.3327, 0.2154], ["Nb", 0.9958, 0.2563, 0.5117], ["O", 0.0123, 0.9026, 0.8233], ["O", 0.472, 0.0474, 0.6914], ["O", 0.7287, 0.6169, 0.3961], ["O", 0.0165, 0.1239, 0.8822], ["Ge", 0.0528, 0.0331, 0.4077], ["O", 0.6698, 0.1822, 0.7525], ["O", 0.8372, 0.8072, 0.7424], ["Nb", 0.6776, 0.779, 0.3625], ["O", 0.5332, 0.3234, 0.4543], ["Ge", 0.8739, 0.9828, 0.5641], ["O", 0.2903, 0.3569, 0.3153], ["O", 0.9556, 0.3075, 0.7606], ["O", 0.837, 0.7932, 0.3286], ["O", 0.7254, 0.1742, 0.3832], ["O", 0.5003, 0.6815, 0.3987], ["O", 0.5202, 0.3532, 0.3542], ["Ge", 0.1649, 0.7037, 0.7411], ["Ge", 0.3919, 0.2322, 0.803], ["O", 0.4745, 0.4866, 0.5074], ["O", 0.0106, 0.6604, 0.3637], ["O", 0.0659, 0.485, 0.426], ["O", 0.8311, 0.6465, 0.6682], ["O", 0.5925, 0.7083, 0.7127], ["O", 0.4812, 0.5578, 0.8789], ["O", 0.7931, 0.9846, 0.6165], ["O", 0.2616, 0.657, 0.3527], ["O", 0.8587, 0.8231, 0.5583], ["Ge", 0.8487, 0.0773, 0.6691], ["Nb", 0.6164, 0.554, 0.8364], ["O", 0.4137, 0.2794, 0.7445], ["Nb", 0.4698, 0.9795, 0.6297], ["O", 0.1997, 0.3167, 0.5066], ["Ge", 0.1283, 0.8818, 0.596], ["Ge", 0.9264, 0.9746, 0.8506], ["O", 0.2926, 0.1198, 0.462], ["O", 0.6303, 0.6763, 0.6179], ["O", 0.3929, 0.6334, 0.5853], ["O", 0.6819, 0.5387, 0.7717], ["Nb", 0.4869, 0.0222, 0.7573], ["O", 0.7652, 0.6075, 0.8756], ["O", 0.9522, 0.0498, 0.3658], ["O", 0.6955, 0.5381, 0.5455], ["O", 0.4631, 0.8198, 0.6575], ["Nb", 0.6877, 0.6083, 0.7121], ["O", 0.0281, 0.7191, 0.7629], ["O", 0.0209, 0.1822, 0.2805], ["O", 0.0075, 0.1237, 0.69], ["O", 0.2329, 0.3541, 0.7477], ["O", 0.8525, 0.4489, 0.7065], ["O", 0.4929, 0.9088, 0.3751], ["O", 0.8702, 0.2265, 0.562], ["O", 0.8382, 0.2241, 0.6688], ["Ge", 0.6933, 0.6819, 0.5603], ["H", 0.3197, 0.3491, 0.217], ["H", 0.3629, 0.4497, 0.3187], ["H", 0.6201, 0.0487, 0.286], ["H", 0.8035, 0.861, 0.2232], ["H", 0.4717, 0.6361, 0.8761], ["H", 0.3417, 0.4214, 0.9054], ["H", 0.853, 0.8951, 0.9267], ["H", 0.8073, 0.7019, 0.8873]]}, "structure_after_r2scan": {"lattice_angstrom": [[11.424, 0.0, 0.0], [-5.712, 9.894, 0.0], [0.0, 0.0, 28.089]], "sites_fractional": [["W", 0.2465, 0.7123, 0.068], ["Se", 0.9139, 0.3795, 0.0087], ["Se", 0.9135, 0.3795, 0.1274], ["W", 0.4134, 0.0465, 0.0679], ["Se", 0.0805, 0.7128, 0.0084], ["Se", 0.0803, 0.7129, 0.1277], ["W", 0.2461, 0.2123, 0.0679], ["Se", 0.9137, 0.88, 0.0094], ["Se", 0.914, 0.8802, 0.127], ["W", 0.4138, 0.5466, 0.0681], ["Se", 0.0796, 0.2127, 0.0086], ["Se", 0.0798, 0.2124, 0.1277], ["W", 0.5806, 0.8795, 0.0681], ["Se", 0.247, 0.5458, 0.0086], ["Se", 0.247, 0.5463, 0.1276], ["W", 0.5818, 0.3795, 0.0676], ["Se", 0.2471, 0.0467, 0.0083], ["Se", 0.2471, 0.0464, 0.1276], ["W", 0.7462, 0.7117, 0.0682], ["Se", 0.4143, 0.3798, 0.0088], ["Se", 0.4153, 0.3792, 0.1267], ["W", 0.9132, 0.0474, 0.0681], ["Se", 0.5801, 0.7127, 0.0086], ["Se", 0.5806, 0.7128, 0.1278], ["W", 0.7466, 0.2123, 0.0679], ["Se", 0.4136, 0.8792, 0.0087], ["Se", 0.4134, 0.8795, 0.1274], ["W", 0.9137, 0.5467, 0.0679], ["Se", 0.5804, 0.2123, 0.0082], ["Se", 0.5804, 0.2127, 0.1273], ["W", 0.0816, 0.8797, 0.068], ["Se", 0.7476, 0.5466, 0.0082], ["Se", 0.7468, 0.5454, 0.1275], ["W", 0.0807, 0.3793, 0.0681], ["Se", 0.7465, 0.046, 0.0084], ["Se", 0.7467, 0.0464, 0.1277], ["O", 0.0482, 0.9192, 0.2838], ["Ge", 0.738, 0.2588, 0.5791], ["O", 0.7641, 0.5384, 0.3059], ["O", 0.2807, 0.9259, 0.6135], ["O", 0.0432, 0.6516, 0.2747], ["Ge", 0.1143, 0.3913, 0.7728], ["Nb", 0.3702, 0.7477, 0.4068], ["O", 0.215, 0.698, 0.5365], ["O", 0.59, 0.7269, 0.5208], ["Ge", 0.5332, 0.0768, 0.3566], ["O", 0.049, 0.9466, 0.6305], ["Nb", 0.9257, 0.5564, 0.6512], ["Nb", 0.9069, 0.6701, 0.4155], ["O", 0.2163, 0.1625, 0.8247], ["O", 0.1195, 0.9733, 0.7287], ["O", 0.5448, 0.0691, 0.2954], ["O", 0.8199, 0.8354, 0.8968], ["Ge", 0.6378, 0.5166, 0.3452], ["O", 0.837, 0.4151, 0.6074], ["Ge", 0.1138, 0.0607, 0.678], ["Ge", 0.8093, 0.2743, 0.724], ["O", 0.4092, 0.0801, 0.8025], ["O", 0.5396, 0.8954, 0.7826], ["O", 0.3247, 0.4879, 0.6715], ["O", 0.4932, 0.8443, 0.4736], ["O", 0.7751, 0.9953, 0.5148], ["Nb", 0.0996, 0.5883, 0.479], ["O", 0.0419, 0.4209, 0.5168], ["O", 0.7215, 0.9639, 0.7134], ["O", 0.1283, 0.364, 0.8335], ["O", 0.3595, 0.2151, 0.5417], ["O", 0.5634, 0.6098, 0.326], ["O", 0.4769, 0.8902, 0.5675], ["O", 0.8824, 0.2291, 0.4539], ["O", 0.3219, 0.3739, 0.4209], ["O", 0.1449, 0.4715, 0.2791], ["Ge", 0.1976, 0.3509, 0.2761], ["O", 0.52, 0.4523, 0.6849], ["Nb", 0.3603, 0.2351, 0.3972], ["O", 0.6483, 0.2778, 0.5326], ["O", 0.1765, 0.1217, 0.3755], ["O", 0.4942, 0.346, 0.8363], ["O", 0.2532, 0.3152, 0.9129], ["O", 0.8059, 0.9615, 0.8105], ["O", 0.9843, 0.8592, 0.4186], ["O", 0.7985, 0.4466, 0.4186], ["Ge", 0.3167, 0.4371, 0.4761], ["Nb", 0.3885, 0.7313, 0.5337], ["O", 0.1312, 0.9404, 0.538], ["O", 0.2982, 0.839, 0.7482], ["O", 0.936, 0.3939, 0.3411], ["Nb", 0.1834, 0.114, 0.5125], ["O", 0.1011, 0.6295, 0.6806], ["O", 0.8271, 0.9589, 0.2475], ["Nb", 0.9076, 0.712, 0.2809], ["Nb", 0.9527, 0.0039, 0.2973], ["O", 0.6019, 0.6889, 0.8071], ["O", 0.258, 0.2105, 0.6619], ["Ge", 0.9882, 0.8419, 0.7619], ["Nb", 0.855, 0.3331, 0.4022], ["O", 0.4058, 0.1049, 0.3757], ["O", 0.8453, 0.7142, 0.2256], ["Ge", 0.1576, 0.2458, 0.8623], ["Nb", 0.5306, 0.3469, 0.5145], ["O", 0.2271, 0.7443, 0.444], ["O", 0.0171, 0.1067, 0.5551], ["Nb", 0.6718, 0.8478, 0.7672], ["O", 0.0219, 0.0894, 0.4653], ["Ge", 0.6564, 0.8638, 0.4784], ["O", 0.1697, 0.5643, 0.7698], ["O", 0.0123, 0.6942, 0.6012], ["O", 0.6476, 0.8989, 0.3275], ["Ge", 0.3386, 0.3475, 0.7029], ["O", 0.7341, 0.8645, 0.4267], ["Nb", 0.0845, 0.5602, 0.32], ["Nb", 0.4624, 0.6451, 0.6471], ["O", 0.6039, 0.132, 0.6119], ["O", 0.9639, 0.6367, 0.4764], ["O", 0.3002, 0.5818, 0.475], ["O", 0.2675, 0.3644, 0.2198], ["Nb", 0.9735, 0.2358, 0.509], ["O", 0.0019, 0.8867, 0.822], ["O", 0.458, 0.0297, 0.6909], ["O", 0.7254, 0.6209, 0.3969], ["O", 0.0048, 0.1069, 0.8817], ["Ge", 0.0246, 0.0291, 0.4083], ["O", 0.6554, 0.1672, 0.7521], ["O", 0.8222, 0.7907, 0.7424], ["Nb", 0.6685, 0.7848, 0.3612], ["O", 0.5029, 0.3006, 0.4525], ["Ge", 0.8567, 0.9666, 0.5644], ["O", 0.3047, 0.3721, 0.3235], ["O", 0.9422, 0.2894, 0.7597], ["O", 0.8247, 0.7986, 0.3225], ["O", 0.6901, 0.1805, 0.3829], ["O", 0.4896, 0.6854, 0.3998], ["O", 0.5157, 0.3547, 0.3578], ["Ge", 0.1501, 0.6867, 0.7399], ["Ge", 0.3736, 0.2136, 0.8004], ["O", 0.4549, 0.4675, 0.5101], ["O", 0.9977, 0.6571, 0.3655], ["O", 0.0461, 0.4759, 0.4261], ["O", 0.8187, 0.6315, 0.6683], ["O", 0.5817, 0.6967, 0.7109], ["O", 0.4753, 0.5453, 0.8812], ["O", 0.777, 0.9659, 0.6174], ["O", 0.2466, 0.6568, 0.3546], ["O", 0.8415, 0.8077, 0.5563], ["Ge", 0.8346, 0.0611, 0.6696], ["Nb", 0.5995, 0.5354, 0.8363], ["O", 0.3984, 0.2617, 0.7419], ["Nb", 0.4543, 0.9638, 0.6288], ["O", 0.1817, 0.301, 0.5079], ["Ge", 0.1126, 0.8661, 0.5941], ["Ge", 0.916, 0.954, 0.8525], ["O", 0.2597, 0.1119, 0.457], ["O", 0.6144, 0.6524, 0.6153], ["O", 0.3812, 0.6214, 0.585], ["O", 0.6668, 0.5209, 0.7705], ["Nb", 0.4726, 0.0055, 0.7567], ["O", 0.7538, 0.5891, 0.8718], ["O", 0.9173, 0.0317, 0.3639], ["O", 0.6835, 0.5238, 0.5401], ["O", 0.4539, 0.806, 0.6557], ["Nb", 0.6756, 0.5937, 0.712], ["O", 0.0128, 0.7028, 0.7603], ["O", 0.0591, 0.1892, 0.282], ["O", 0.9944, 0.1084, 0.6897], ["O", 0.2243, 0.3452, 0.7472], ["O", 0.8391, 0.4326, 0.7056], ["O", 0.4671, 0.9157, 0.3827], ["O", 0.8536, 0.2107, 0.5612], ["O", 0.8245, 0.2081, 0.6684], ["Ge", 0.6766, 0.6642, 0.5571], ["H", 0.3584, 0.3793, 0.2207], ["H", 0.3827, 0.4637, 0.3254], ["H", 0.5906, 0.018, 0.2894], ["H", 0.7988, 0.8755, 0.23], ["H", 0.4685, 0.6259, 0.8829], ["H", 0.3353, 0.4013, 0.9056], ["H", 0.8514, 0.8685, 0.929], ["H", 0.7949, 0.6811, 0.8862]]}, "definitions": "The barrier for holes is the channel's valence edge less the insulator's, and that for electrons is the insulator's conduction edge less the channel's. By our own rule, the glass's valence edge passes over one filled level for every 20 anions, which in oxides usually puts it 0.2 to 0.7 eV under the highest, and with nitrogen can put it further. Its conduction edge passes over up to as many empty levels that are spread over fewer than ten atoms.", "run_times": ["r²SCAN and HSE06 on the channel in our DFT code, 2 runs (3 to 12 atoms): 24 to 45 s each on 16 vCPUs (AMD EPYC, Intel Xeon).", "melt, quench and vibrations of the glass with PET-MAD, 6 runs (104 atoms): 2,745 to 3,048 s each on 4 vCPUs (AMD EPYC).", "r²SCAN relaxation of the glass in our DFT code, 6 runs (104 atoms): 294 to 513 s each on 16 vCPUs (AMD EPYC, Intel Xeon).", "levels of the glass in our DFT code, once with HSE06 and twice with dielectric-dependent PBE0, 6 runs (104 atoms): 344 to 801 s each on 16 vCPUs (AMD EPYC).", "melt and quench of the film with PET-MAD, 16 runs (142 atoms): 1,594 to 2,829 s each on 4 vCPUs (AMD EPYC).", "relaxation of the sheet on the film with PET-MAD and D3, 16 runs (178 atoms): 374 to 733 s each on 4 vCPUs (AMD EPYC).", "r²SCAN+rVV10 relaxation of the stack in our DFT code, 16 runs (178 atoms): 95 to 278 s each on 16 vCPUs (AMD EPYC, Intel Xeon)."]}